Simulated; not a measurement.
{"formula": "Rh5IrS8", "space_group": "F-43m", "property": "orbital make-up of the electronic states", "method": {"name": "r²SCAN, with Löwdin's projections of the states", "program": "our DFT code", "known_error": "In our tests on 61 crystals, our DFT code and VASP agreed within 0.05 eV on a centre and 1 point on a share nine times in ten, but another choice of orbitals often changes a share by 10 to 60% of itself, and typically moves a centre by 0.1 eV, or by 0.3 for an early metal's d and 0.7 for a metal's p."}, "notes": ["Our DFT code projects the states on free atoms' orbitals, made orthogonal by Löwdin's method, and our own script averages over energy, so counts and shares are approximate.", "A shell's centre is the mean energy of the middle 80% of its filled states, over all its element's atoms, and its marks are the means around their 10% and 90% points. Its count includes its share of the bonds, so a formally empty shell has one too.", "Energies are from the Fermi level, and states are counted down to −12 eV, or −17 for S 3p. A shell may have gaps between its marks, so its centre is a mean and needn't be a level. Weight in a distant band can pull a mark far out, and the centre too.", "Densities of states are of both spins, and are converged to about 5%, except beside narrow peaks and in dips. Those at the Fermi level are averaged over about 0.1 eV, so beside a steep edge they take in its tail.", "The rest of the states lies in shells that aren't named, such as most elements' outer s, or in no orbital, as between the atoms. Most metals' empty p shells aren't projected on, so their neighbours' counts and shares take in part of that weight.", "These states are calculated without spin–orbit coupling, which would split Ir 5d."], "structure": {"cell": {"a": 9.799}, "sites": [["Rh", "4a", 0, 0, 0], ["Rh", "16e", 0.6252, 0.6252, 0.6252], ["Ir", "4c", 0.25, 0.25, 0.25], ["S", "16e", 0.3823, 0.3823, 0.3823], ["S", "16e", 0.8668, 0.8668, 0.8668]], "relaxed_in": "r²SCAN", "starting_structure": "a calculated one from the Alexandria database"}, "values": {"filled_shells": {"Rh 4d": {"electrons_per_atom": 7.9, "centre_eV": -2.97, "lower_mark_eV": -6.0, "upper_mark_eV": -1.0}, "Ir 5d": {"electrons_per_atom": 7.7, "centre_eV": -3.3, "lower_mark_eV": -6.3, "upper_mark_eV": -0.7}, "S 3p": {"electrons_per_atom": 4.3, "centre_eV": -4.75, "lower_mark_eV": -6.8, "upper_mark_eV": -1.3}}, "states_at_the_fermi_level_per_eV_per_atom": 0.41, "mean_states_per_eV_per_atom_in_ranges_from_the_fermi_level": {"−1.5 to 0 eV": 0.67, "−0.3 to 0 eV": 0.6, "0 to 0.3 eV": 0.54, "0 to 1.5 eV": 0.3}, "shares_at_the_fermi_level_percent": {"Rh 4d": 41, "S 3p": 37, "Ir 5d": 14, "the rest": 9}, "states_at_the_fermi_level_per_eV_per_atom_of_its_element": {"Rh 4d": 0.47, "Ir 5d": 0.78, "S 3p": 0.27}}, "ground_state": {"method": "r²SCAN", "program": "our DFT code", "energy_above_hull_meV_per_atom": 85, "magnetic_order": "none"}, "notes_on_the_results": {"notes": ["Within 1.5 eV of the Fermi level the density of states, per eV and atom and averaged over about 0.1 eV, is highest (1.49) at the lower end of that range. Within 1.5 eV of the Fermi level it is lowest (0.010) at +1.20 eV."]}, "run_times": {"this_property": ["Our DFT code, r²SCAN single point with density of states (14 atoms, 7×7×7 k-mesh, 12×12×12 k-mesh for the density of states): 27 s on 16 vCPUs (Intel Xeon)."]}}